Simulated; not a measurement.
{"series": "Core levels of the products of the adsorption of HBr on bare HfO₂", "what_changes": "its form and face", "about": "These values are gathered from the members' own records, and the series may have further members that aren't given here. A pair of members is compared in the methods that have both. The methods disagree on it if two put it in opposite orders, each by more than any stated margin, and it's otherwise too close to tell if one is within that margin. Signs are counted likewise. A percentage is null where the mean size is within the margin. Agreement between methods doesn't show that they're right.", "quantities": [{"quantity": "Br 3d5/2 binding energy from the clean face's vacuum level, in eV", "methods_and_checks": ["Plane-wave PAW DFT in VASP 6.6.1, as the difference of total energies with and without a core hole, corrected on a surface for the hole's periodic images. Each functional takes the same structure, which r²SCAN+rVV10 in our DFT code relaxed, mostly from a learned potential's proposal. Each element's binding energies are tied to one measured line, so the functionals' agreement on their size shows little, and it's their changes between members that test them. The runs have a frozen core, and on our test molecules r²SCAN's 2p shifts of Al, Si, P and S were on average 6 to 7% larger than all-electron PySCF's, by up to 0.6 eV, and some metals' were off by as large a share or more. A small shift whose initial- and final-state parts nearly cancel can be off by a larger one. A member with unlike atoms of an element gives the sort that its note names. Unless the quantity names an element, that atom can be of another element from one member to the next, as the one that binds comes first. Outside metals each face has its own zero, its vacuum level, so a change of binding energy between faces includes that of their potentials, and spectra wouldn't show it as it stands. Members can differ in their site and coverage, and their own records have the known errors."], "members": [{"member": "bare monoclinic HfO₂(-111)", "note": "3d5/2 of Br, bonded to Hf of the surface; its sort is unchecked against measurements", "r²SCAN": 73.71, "HSE06": 73.71, "PBEsol": 73.78}, {"member": "bare monoclinic HfO₂(001)", "note": "3d5/2 of Br, bonded to Hf of the surface; its sort is unchecked against measurements", "r²SCAN": 74.71, "HSE06": 74.73, "PBEsol": 74.75}, {"member": "bare amorphous HfO₂", "note": "3d5/2 of Br, bonded to Hf of the surface; its sort is unchecked against measurements", "r²SCAN": 73.87, "HSE06": 73.89, "PBEsol": 73.93}], "agreement": {"margin": 0.1, "all methods": {"on_each_member's_sign": {"agree": 3, "disagree": 0}, "on_each_pair's_order": {"agree": 3, "disagree": 0}}, "HSE06 against r²SCAN": {"on_each_member's_sign": {"agree": 3, "disagree": 0}, "on_each_pair's_order": {"agree": 3, "disagree": 0}, "mean_difference": 0.0133, "mean_absolute_difference_as_percent_of_the_mean_size": 0.0, "mean_absolute_difference_in_changes_between_members_as_percent_of_their_mean_size": 2.0}, "PBEsol against r²SCAN": {"on_each_member's_sign": {"agree": 3, "disagree": 0}, "on_each_pair's_order": {"agree": 3, "disagree": 0}, "mean_difference": 0.0567, "mean_absolute_difference_as_percent_of_the_mean_size": 0.1, "mean_absolute_difference_in_changes_between_members_as_percent_of_their_mean_size": 3.0}}}, {"quantity": "shift from free HBr's Br bonded to H, in eV", "methods_and_checks": ["Plane-wave PAW DFT in VASP 6.6.1, as the difference of total energies with and without a core hole, corrected on a surface for the hole's periodic images. Each functional takes the same structure, which r²SCAN+rVV10 in our DFT code relaxed, mostly from a learned potential's proposal. Each element's binding energies are tied to one measured line, so the functionals' agreement on their size shows little, and it's their changes between members that test them. The runs have a frozen core, and on our test molecules r²SCAN's 2p shifts of Al, Si, P and S were on average 6 to 7% larger than all-electron PySCF's, by up to 0.6 eV, and some metals' were off by as large a share or more. A small shift whose initial- and final-state parts nearly cancel can be off by a larger one. A member with unlike atoms of an element gives the sort that its note names. Unless the quantity names an element, that atom can be of another element from one member to the next, as the one that binds comes first. Outside metals each face has its own zero, its vacuum level, so a change of binding energy between faces includes that of their potentials, and spectra wouldn't show it as it stands. Members can differ in their site and coverage, and their own records have the known errors."], "members": [{"member": "bare monoclinic HfO₂(-111)", "note": "3d5/2 of Br, bonded to Hf of the surface; counted from free HBr's Br bonded to H; its sort is unchecked against measurements", "r²SCAN": -3.65, "HSE06": -3.65, "PBEsol": -3.58}, {"member": "bare monoclinic HfO₂(001)", "note": "3d5/2 of Br, bonded to Hf of the surface; counted from free HBr's Br bonded to H; its sort is unchecked against measurements", "r²SCAN": -2.65, "HSE06": -2.63, "PBEsol": -2.61}, {"member": "bare amorphous HfO₂", "note": "3d5/2 of Br, bonded to Hf of the surface; counted from free HBr's Br bonded to H; its sort is unchecked against measurements", "r²SCAN": -3.49, "HSE06": -3.47, "PBEsol": -3.43}], "agreement": {"margin": 0.1, "all methods": {"on_each_member's_sign": {"agree": 3, "disagree": 0}, "on_each_pair's_order": {"agree": 3, "disagree": 0}}, "HSE06 against r²SCAN": {"on_each_member's_sign": {"agree": 3, "disagree": 0}, "on_each_pair's_order": {"agree": 3, "disagree": 0}, "mean_difference": 0.0133, "mean_absolute_difference_as_percent_of_the_mean_size": 0.4, "mean_absolute_difference_in_changes_between_members_as_percent_of_their_mean_size": 2.0}, "PBEsol against r²SCAN": {"on_each_member's_sign": {"agree": 3, "disagree": 0}, "on_each_pair's_order": {"agree": 3, "disagree": 0}, "mean_difference": 0.0567, "mean_absolute_difference_as_percent_of_the_mean_size": 1.7, "mean_absolute_difference_in_changes_between_members_as_percent_of_their_mean_size": 3.0}}}, {"quantity": "shift from the substrate's own line, of a surface atom that the species has changed, in eV", "methods_and_checks": ["Plane-wave PAW DFT in VASP 6.6.1, as the difference of total energies with and without a core hole, corrected on a surface for the hole's periodic images. Each functional takes the same structure, which r²SCAN+rVV10 in our DFT code relaxed, mostly from a learned potential's proposal. Each element's binding energies are tied to one measured line, so the functionals' agreement on their size shows little, and it's their changes between members that test them. The runs have a frozen core, and on our test molecules r²SCAN's 2p shifts of Al, Si, P and S were on average 6 to 7% larger than all-electron PySCF's, by up to 0.6 eV, and some metals' were off by as large a share or more. A small shift whose initial- and final-state parts nearly cancel can be off by a larger one. A member with unlike atoms of an element gives the sort that its note names. Unless the quantity names an element, that atom can be of another element from one member to the next, as the one that binds comes first. Outside metals each face has its own zero, its vacuum level, so a change of binding energy between faces includes that of their potentials, and spectra wouldn't show it as it stands. Members can differ in their site and coverage, and their own records have the known errors."], "members": [{"member": "bare monoclinic HfO₂(-111)", "note": "4f7/2 of surface Hf bonded to 6 O, and to Br of the species; its sort is unchecked against measurements", "r²SCAN": 0.08, "HSE06": 0.09, "PBEsol": 0.07}, {"member": "bare monoclinic HfO₂(001)", "note": "4f7/2 of surface Hf bonded to 4 O, and to Br of the species; its sort is unchecked against measurements", "r²SCAN": -0.07, "HSE06": -0.07, "PBEsol": -0.04}, {"member": "bare amorphous HfO₂", "note": "4f7/2 of surface Hf bonded to 5 O, and to Br of the species; its sort is unchecked against measurements", "r²SCAN": 0.27, "HSE06": 0.27, "PBEsol": 0.24}], "agreement": {"margin": 0.1, "all methods": {"on_each_member's_sign": {"agree": 1, "disagree": 0, "too_close_to_tell": 2}, "on_each_pair's_order": {"agree": 3, "disagree": 0}}, "HSE06 against r²SCAN": {"on_each_member's_sign": {"agree": 1, "disagree": 0, "too_close_to_tell": 2}, "on_each_pair's_order": {"agree": 3, "disagree": 0}, "mean_difference": 0.00333, "mean_absolute_difference_as_percent_of_the_mean_size": 2.4, "mean_absolute_difference_in_changes_between_members_as_percent_of_their_mean_size": 2.9}, "PBEsol against r²SCAN": {"on_each_member's_sign": {"agree": 1, "disagree": 0, "too_close_to_tell": 2}, "on_each_pair's_order": {"agree": 3, "disagree": 0}, "mean_difference": -0.00333, "mean_absolute_difference_as_percent_of_the_mean_size": 16.7, "mean_absolute_difference_in_changes_between_members_as_percent_of_their_mean_size": 17.6}}}]}